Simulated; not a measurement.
{"formula": "MgZr4Rh", "space_group": "P4/mmm", "property": "phonon-limited electrical resistivity", "method": {"name": "Harmonic phonons and their coupling to the electrons by linear response in r²SCAN, without spin–orbit coupling, and then the Boltzmann equation, whose result our own script scales to the converged plasma energy", "program": "dft", "known_error": "In our tests it gave 0.35 to 1.6 times the measured resistivities of 37 compounds, and typically 0.85 times."}, "notes": ["The mesh of phonons stands for a supercell 12 Å wide. The electrons' smearing of 0.4 eV, with which the phonons were calculated, can hide a weak charge-density wave. For the sums over the Fermi surface, the phonons and their coupling were interpolated onto a much denser mesh.", "The resistivity that is given without an axis is the inverse of the conductivity's mean over directions, the mean free path is a mean too, and the plasma energy a root mean square.", "In our tests on 20 superconductors, λ in r²SCAN was typically 1.5 times the value inferred from experiment."], "caution": "Some of these results are doubtful; see the notes after them.", "values": {"resistivity_300K_microohm_cm": 45, "resistivity_by_axis_300K_microohm_cm": {"a": 36, "c": 92}, "resistivity_rise_300K_percent_per_K": 0.35, "resistivity_77K_microohm_cm": 8.2, "resistivity_of_8nm_wire_along_best_of_three_axes_300K_microohm_cm": 48, "current_weighted_mean_free_path_300K_nm": 4.8, "drude_lifetime_300K_fs": 8.9, "electronic_thermal_conductivity_by_wiedemann_franz_300K_W_per_m_K": 16, "plasma_energy_eV": 3.5, "plasma_energy_by_axis_eV": {"a": 4.0, "c": 2.2}, "root_mean_square_fermi_speed_1e6_m_per_s": 0.39, "states_of_both_spins_at_fermi_level_per_eV_per_atom": 0.67, "electron_phonon_coupling_lambda": 0.45, "transport_electron_phonon_coupling": 0.46, "phonon_energy_below_which_half_of_the_transport_coupling_lies_meV": 12, "phonon_energy_below_which_half_of_the_resistivity_at_77K_lies_meV": 10}, "structure": {"cell": {"a": 3.294, "c": 11.772}, "sites": [["Mg", "1a", 0, 0, 0], ["Zr", "2g", 0, 0, 0.361], ["Zr", "2h", 0.5, 0.5, 0.1852], ["Rh", "1d", 0.5, 0.5, 0.5]], "relaxed_in": "r²SCAN", "starting_structure": "a calculated one from the Open Quantum Materials Database"}, "ground_state": {"method": "r²SCAN", "program": "dft", "energy_above_hull_meV_per_atom": 12, "magnetic_order": "none"}, "notes_on_the_results": {"notes": ["The density of states is averaged over much less than 0.1 eV, and a mean over that range differs from it.", "In μΩ cm, the resistivity is 1207 times the transport coupling, λ_tr, over the square of the plasma energy in eV, times 0.97 for how fully 300 K excites the phonons, and times 1.01 for the rest: the current favours the states that scatter least, and the bands change within kT of the Fermi level. The rise with temperature and the value at 77 K are by Ziman's formula, which at 77 K lay 10 to 80% above the full Boltzmann equation in our tests.", "The wire is a square one along a, the best of three directions at right angles, whose walls scatter every electron diffusely. Wires in other directions may differ: in our two tests on cubic metals, they gave up to 7% more in NiAl, and about twice as much in ReO₃.", "The mean free path isn't scaled to the converged plasma energy, and its convergence with the mesh for the Fermi surface wasn't checked. With an eighth of the points on the mesh for the Fermi surface, the resistivity comes out within 1%, and the wire's differs by 1%. The full mesh's density of states is within 3% of the converged one. The phonons' own mesh wasn't refined. At q = (0, 0, 0.5), q = (0.5, 0, 0.5) and q = (0.5, 0.5, 0.5) in the reciprocal axes of the cell that is given, where a distortion would double the primitive cell, the phonons are merely interpolated, so an instability there could be missed."]}, "run_times": {"this_property": ["r²SCAN single point, 2 runs (6 atoms): 8 s (64 k-points) and 16 s (726 k-points) on 4 vCPUs (Intel Xeon).", "r²SCAN relaxation (6 atoms, 288 k-points, 2 steps): 15 s on 4 vCPUs (Intel Xeon).", "r²SCAN DFPT electron–phonon coupling with its ground state, Boltzmann resistivity and Eliashberg equations (6 atoms, 432 k-points, 16-point q-mesh, 8,192-point fine k- and q-mesh): 6.1 min on 60 vCPUs (Intel Xeon).", "Together these used 6.1 vCPU-hours."]}}